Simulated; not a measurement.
{"formula": "Co3TeO6", "space_group": "R3", "property": "effective masses", "method": {"name": "r²SCAN+U without spin–orbit coupling or phonons, as the bare bands' conductivity masses, averaged over each edge's carriers at 300 K", "program": "The DFT code and BoltzTraP2 26.3.1"}, "notes": ["A carrier's mass is the harmonic mean over directions.", "The distance to the next band is the least at one k-point, among the states within 0.1 eV of the edge.", "The moments are held in their order, which a real crystal may have lost at 300 K. Another order, even of nearly the same energy, can halve or double a heavy mass.", "These masses can depend strongly on the U, and with the same U two codes differed by a quarter in one of our tests. Real carriers in such a crystal may hop as small polarons, which are left out.", "The remaining notes are on the crystal's structure and ground state.", "In our tests on oxides, the gap in r²SCAN with a U missed measured ones by 0.5 eV on average, and was about as often too wide as too narrow.", "r²SCAN+U can choose the wrong magnetic order, or give one to a crystal that really has none."], "caution": "Some of these results are doubtful; see the notes after them.", "structure": {"cell": {"a": 5.208, "c": 13.8}, "sites": [["Co", "3a", 0, 0, 0], ["Co", "3a", 0, 0, 0.2141], ["Co", "3a", 0, 0, 0.4925], ["Te", "3a", 0, 0, 0.7029], ["O", "9b", 0.033, 0.3347, 0.7736], ["O", "9b", 0.0468, 0.6756, 0.2802]], "relaxed_in": "r²SCAN+U (U = 2.3 eV on Co)", "starting_structure": "a calculated one from the Open Quantum Materials Database"}, "values": {"electron_mass_mₑ": 0.42, "electron_masses_by_direction_mₑ": {"in the ab plane": 0.41, "along c": 0.45}, "electron_density_of_states_mass_mₑ": 0.41, "effective_density_of_conduction_states_at_300_K_per_cm3": 6.5e+18, "distance_to_the_next_conduction_band_of_its_spin_eV": 0.79, "hole_mass_mₑ": 4.5, "hole_masses_by_direction_mₑ": {"in the ab plane": 4.3, "along c": 4.8}, "hole_density_of_states_mass_mₑ": 9.5, "effective_density_of_valence_states_at_300_K_per_cm3": 7.3e+20, "distance_to_the_next_valence_band_of_its_spin_eV": 0.0}, "ground_state": {"method": "r²SCAN+U", "program": "dft", "energy_above_hull_meV_per_atom": 7, "magnetic_order": "antiferromagnetic", "kind_of_order_is_decided_in_this_method": false}, "notes_on_the_results": {"notes": ["The magnetic cell is twice as large as the crystal's primitive cell. That folds the bands, so the next band can be the same one, brought from another wavevector.", "The remaining notes are on the crystal's structure and ground state.", "The crystal lies 7 meV per atom above another structure of this formula, a measured one (COD 2015468) in space group C2/c.", "The magnetic order is undecided, since the lowest states are too close to rank with confidence.", "The gap depends on the order: in r²SCAN+U and on the same k-points, another state, with a net moment of 3.0 μB per formula unit, has a gap that is 0.21 eV narrower."], "on_the_method": {"known_error": "We have no test on magnets or on bands as narrow as its holes', whose masses depend strongly on the functional and the U, and whose real carriers often hop as small polarons."}}, "run_times": {"this_property": ["r²SCAN+U single point with band energies, 6 runs (20 atoms, 196 k-points, spin-polarised): from 18 s (bands at 8 k-points) to 82 s (bands at 320 k-points) on 16 vCPUs (AMD EPYC), summing to 5.8 min.", "BoltzTraP2, band interpolation and Boltzmann transport (20 atoms, 12 bands, 581 irreducible k-points): 30 s on 4 vCPUs (Intel Xeon).", "Together these used 94 vCPU-minutes."]}}